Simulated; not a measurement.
{"formula": "YFeIrSi2", "space_group": "I-4m2", "property": "relaxed structure and formation energy", "method": {"name": "r²SCAN", "program": "dft", "known_error": "On magnetic metals in our tests, it missed measured formation enthalpies by 0.08 eV per atom and volumes by 2% on average. Its competing phases and elements may have used any of our builds. Put on one zero, their energies agreed within 0.13 meV per atom in nine of ten, but about one magnetic run in fifty ended in another state."}, "notes": ["A learned potential took the relaxation's first steps, and DFT finished it. No distortion of lower symmetry was looked for, except any that an order of spins or orbitals brings, so the crystal may be unstable against one.", "The values with spin–orbit coupling rest on a further run, with no atom moved and the spins started along c. All the others leave it out.", "The hull is built from a list of measured and predicted phases of these elements, in the same method. Most of those were relaxed by a learned potential and then loosely by DFT, which in a few left the potential's cell as it was.", "In our tests the cohesive energies of 22 transition metals missed by 0.4 eV per atom on average, and a compound carries its elements' errors in proportion.", "The states at the Fermi level are averaged over about 0.1 eV.", "The formation energy is relative to hcp Y (ferromagnetic in r²SCAN, unlike the real metal; the moments lower that metal by about 40 meV per Y atom), ferromagnetic bcc Fe, fcc Ir and diamond Si.", "Our list of phases has no other structure of this formula, so none was compared.", "r²SCAN puts the magnetic metals Cr, Fe and Co too low in energy beside many of their compounds, so one that has been made can seem unstable, most of all where that element is among its competing phases. In our tests, the formation energies of CoSb, Co₂P, Zr₂Co, HfCo₂, FeGe, FeSi and Cr₃Si lay about 0.1 to 0.2 eV per atom above measured ones, but those of Pt's alloys with Cr or Fe (CrPt₃, FePt, FePt₃ and Fe₃Pt) lay about as far below.", "r²SCAN can give a metal moments that are too large, or that the real one lacks, and can choose the wrong order."], "values": {"formation_energy_eV_per_atom": -0.866, "energy_above_hull_meV_per_atom": 11, "cohesive_energy_eV_per_atom": 5.92, "band_gap_eV": 0.0, "states_at_fermi_level_per_eV_per_atom": 0.47, "unenhanced_sommerfeld_coefficient_mJ_per_K2_per_mol_of_atoms": 1.1, "density_g_per_cm3": 8.27, "volume_Å3_per_atom": 15.8, "magnetic_order": "antiferromagnetic", "kind_of_order_is_decided_in_this_method": true, "net_moment_μB_per_formula_unit": 0.0, "formation_energy_with_spin_orbit_eV_per_atom": -0.86, "band_gap_with_spin_orbit_eV": 0.0, "states_at_fermi_level_with_spin_orbit_per_eV_per_atom": 0.48, "dimensions_of_bonding": 3, "is_polar": false, "nearest_neighbours_Å": {"Fe–Si": 2.34, "Ir–Si": 2.34, "Y–Si": 3.1}, "neighbours": {"Y": "8 Si at 3.10 Å, 4 Fe at 3.17 Å and 4 Ir at 3.17 Å [2 more Si at 3.66 Å]", "Fe": "4 Si at 2.34 Å, 4 Ir at 2.84 Å and 4 Y at 3.17 Å", "Ir": "4 Si at 2.34 Å, 4 Fe at 2.84 Å and 4 Y at 3.17 Å", "Si": "2 Fe at 2.34 Å, 2 Ir at 2.34 Å, 1 Si at 2.48 Å and 4 Y at 3.10 Å [1 more Y at 3.66 Å]"}, "lowest_mixture_of_other_formulas": [{"formula": "YFe2Si2", "space_group": "I4/mmm", "share_of_atoms": 0.5, "formation_energy_eV_per_atom": -0.578, "structure_is_from": "the Materials Project"}, {"formula": "YIr2Si2", "space_group": "I4/mmm", "share_of_atoms": 0.5, "formation_energy_eV_per_atom": -1.175, "structure_is_from": "the Materials Project"}], "energy_above_that_mixture_meV_per_atom": 11}, "structure": {"cell": {"a": 4.016, "c": 9.793}, "sites": [["Y", "2a", 0, 0, 0], ["Fe", "2c", 0, 0.5, 0.25], ["Ir", "2d", 0, 0.5, 0.75], ["Si", "4e", 0, 0, 0.3736]], "relaxed_in": "r²SCAN", "before_relaxation": {"source": "a calculated one from the Open Quantum Materials Database", "space_group": "I-4m2", "cell": {"a": 4.03, "c": 9.74}, "sites": [["Y", "2a", 0, 0, 0], ["Fe", "2c", 0, 0.5, 0.25], ["Ir", "2d", 0, 0.5, 0.75], ["Si", "4e", 0, 0, 0.3733]]}}, "run_times": {"relaxation_and_ground_state": ["The learned potential PET-OMat, first guess at the structure, which DFT may not use (5 atoms): 9 s on 4 vCPUs (AMD EPYC).", "r²SCAN single point, 13 runs: from 5 s (5 atoms, 128 k-points, spin-polarised) to 27 s (10 atoms, 216 k-points, spin-polarised, light settings) on 4 vCPUs (AMD EPYC), summing to 2.4 min.", "r²SCAN single point, 2 runs (10 atoms, spin-polarised): 14 s (256 k-points, light settings) and 26 s (576 k-points) on 16 vCPUs (AMD EPYC).", "r²SCAN relaxation, 4 runs (5 atoms, 512 k-points, spin-polarised): from 12 s (5 steps) to 29 s (7 steps) on 4 vCPUs (AMD EPYC), summing to 84 s.", "r²SCAN relaxation, 3 runs (spin-polarised): from 14 s (5 atoms, 512 k-points, 8 steps) to 33 s (10 atoms, 240 k-points, 10 steps) on 16 vCPUs, summing to 63 s.", "r²SCAN single point with band energies (10 atoms, 576 k-points, bands at 424 k-points, spin-polarised): 44 s on 16 vCPUs (AMD EPYC).", "r²SCAN single point with density of states (10 atoms, 135 k-points, 1,080-point k-mesh for the density of states, spin-polarised): 29 s on 16 vCPUs (AMD EPYC).", "r²SCAN+SOC single point with density of states (10 atoms, 135 k-points, 1,080-point k-mesh for the density of states): 65 s on 16 vCPUs (AMD EPYC).", "Together these used 80 vCPU-minutes."]}}